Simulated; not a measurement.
{"formula": "CdSiSb2", "space_group": "I-42d", "property": "point defect", "of": {"defect": "Al on Si's site"}, "method": {"name": "r²SCAN+rVV10 supercell at one k-point, searched from several starting structures in PBEsol, corrected for its size, and set against HSE06's band edges", "program": "VASP 6.6.1, with our DFT code for the band edges and the permittivity, and pydefect 0.10.1 for the correction", "known_error": "Twenty-four acceptors' levels were 0.26 eV from measured ones on average, and mostly too deep; formation energies were 0.5 eV off for Schottky and Frenkel pairs, nearly all in halides, and a like calculation of neutral oxygen vacancies was 0.8 eV off."}, "notes": ["Charges from +1 to −1 were calculated, in a supercell of 48 atoms whose images lie 11.6 Å apart. There, at one mean-value k-point, away from Γ, VASP relaxed eight defect structures with PBEsol, and then, with r²SCAN+rVV10, the best at each charge that the defect held. A relaxation stops, often at its first step in the second functional, once it is predicted to gain under 4 meV more in the first or 8 meV in the second, and that gain is counted. One that runs out of steps may have up to 50 meV left. The size correction (after Kumagai and Oba) uses a static permittivity of 16.0.", "Only the nearest neighbours are listed, so longer bonds may be left out.", "The remaining notes are on the crystal's structure and ground state.", "Without spin–orbit coupling, a narrow gap in r²SCAN+rVV10 of a compound of Sb, Te, Hg or Tl can be too wide as well as too narrow.", "With spin–orbit coupling a gap in r²SCAN+rVV10 is usually too narrow, so it needn't be nearer the real one than the gap without."], "caution": "Some of these results are doubtful; see the notes after them.", "values": {"host_band_gap_eV": 0.94, "stable_charges": [0, -1], "transition_levels": [{"charges": "0/-1", "above_valence_band_eV": 0.01, "below_conduction_band_eV": 0.93, "kind": "shallow acceptor"}], "formation_energy_with_fermi_level_at_valence_band_top_eV": {"0": 0.19, "-1": 0.21}, "formation_energy_with_fermi_level_in_mid_gap_eV": -0.26, "growth_for_these_energies": {"favours_the_defect": "most", "chemical_potentials_from_elements_at_0_K_eV": {"Al": -0.47, "Si": 0.0}, "in_equilibrium_with": ["the phases into which the crystal would decompose, in its place", "elemental Sb", "elemental Si", "solid AlSb from the Materials Project"]}}, "structure": {"cell": {"a": 6.318, "c": 11.984}, "sites": [["Cd", "4a", 0, 0, 0], ["Si", "4b", 0, 0, 0.5], ["Sb", "8d", 0.2788, 0.25, 0.125]], "relaxed_in": "r²SCAN+rVV10", "starting_structure": "a calculated one from the Alexandria database"}, "ground_state": {"method": "r²SCAN+rVV10", "program": "our DFT code", "energy_above_hull_meV_per_atom": 79, "magnetic_order": "none"}, "notes_on_the_results": {"notes": ["Aligned by the mean electrostatic potential, HSE06's valence-band top lies 0.16 eV below r²SCAN+rVV10's, and its conduction-band bottom 0.14 eV above r²SCAN+rVV10's, whose gap is 0.64 eV with the supercell's settings. These values leave out spin–orbit coupling, which narrows the ground state's gap by 0.14 eV. Unless it is said below, a deep level stays put while those edges move, so its depth changes by that edge's shift.", "The level (0/−1) is shallow: no deeper state of its hole was found by a search that began in PBEsol, and a hydrogen-like model with a calculated band mass of 0.24 free-electron masses binds it by roughly 0.013 eV.", "At a charge of −1, it has 4 Sb at 2.63 Å, where Si had 4 Sb at 2.59 Å.", "These energies put the crystal 79 meV per atom above its competing phases of other formulas, so it is taken as level with them, which narrows the chemical potentials' range or fixes them.", "With the Fermi level less than 0.73 eV below the conduction-band bottom its energy is below zero, so it would form until it had pushed the Fermi level back. No growth is in equilibrium with so unstable a crystal. Its own atoms' chemical potentials are on average 0.08 eV higher than those that are used, and one element's may be many times that, which would shift the formation energies, but not the levels."]}, "run_times": {"this_property": ["Our DFT code, r²SCAN single point, 2 runs (8 atoms): 6 s (36 k-points) and 9 s (200 k-points) on 4 vCPUs (AMD EPYC).", "Our DFT code, r²SCAN single point with band energies, 2 runs (8 atoms, 5×5×5 k-mesh): 9 s (bands at 3 k-points) and 19 s (bands at 61 k-points) on 4 vCPUs (AMD EPYC).", "Our DFT code, HSE06 single point with band energies (8 atoms, 75 k-points, bands at 2 k-points): 62 s on 16 vCPUs (AMD EPYC).", "Our DFT code, r²SCAN single point with band energies (8 atoms, 75 k-points, bands at 4 k-points): 15 s on 4 vCPUs (Intel Xeon).", "Our DFT code, r²SCAN DFPT Γ-point phonons, permittivity and Born charges with their ground state (8 atoms, 200 k-points, further k-points of its own for the field's response): 1.9 min on 16 vCPUs (Intel Xeon).", "pydefect, finite-size charge corrections, 7 runs: 2 to 3 s each on 4 vCPUs (AMD EPYC), summing to 16 s.", "Its runs, timed or not, include those on the perfect crystal, and any on an element, but not those behind its hull of competing phases."]}}